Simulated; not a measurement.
{"formula": "Sr2InNbO6", "space_group": "P2_1/c", "property": "dielectric response", "method": {"name": "r²SCAN perturbation theory, at 0 K", "program": "dft", "known_error": "In our tests against measurements, in r²SCAN, electronic permittivities under 5, in transition metals' compounds, were typically 10% off (4 crystals), and static ones from 20 to 40 were 16% off (20, mostly measured at room temperature)."}, "notes": ["The indices and the reflectance, at normal incidence, hold well below the gap and above the vibrations, and the polarisability is by Clausius and Mossotti's relation. A single permittivity is a mean over directions, and the single index and the reflectance follow from the mean electronic permittivity. The principal indices are listed lowest first, and the birefringence is their spread.", "Tensors have x along a and y in the plane of a and b, and a Born tensor is that of the atom at its site's listed position, with a row for each direction of the field. An element's sites are numbered in the structure's order.", "The listed frequencies are harmonic, at Γ and transverse, with each degenerate set given once. Stability away from Γ wasn't calculated.", "The remaining notes are on the crystal's structure and ground state.", "In a wide-gap oxide of Ti, V, Nb, Ta, Mo or W, the gap in r²SCAN is typically 0 to 15% below the measured edge of absorption, by our tests."], "caution": "The crystal's structure or ground state is in some doubt; see the notes after the results.", "structure": {"cell": {"a": 5.734, "b": 5.769, "c": 9.947, "beta": 125.29}, "sites": [["Sr", "4e", 0.2435, 0.0303, 0.7496], ["In", "2a", 0, 0, 0], ["Nb", "2d", 0.5, 0, 0.5], ["O", "4e", 0.1909, 0.206, 0.4646], ["O", "4e", 0.2579, 0.7257, 0.4623], ["O", "4e", 0.33, 0.0162, 0.2605]], "relaxed_in": "r²SCAN", "starting_structure": "a measured one from the Crystallography Open Database"}, "values": {"static_permittivity": 24.8, "electronic_permittivity": 4.33, "ionic_permittivity": 20.5, "refractive_index": 2.08, "principal_refractive_indices": [2.076, 2.079, 2.085], "birefringence": 0.009, "reflectance_below_the_gap": 0.123, "electronic_polarisability_Å3_per_formula_unit": 16.9, "static_permittivity_tensor": [[22.6, 0, 0.3], [0, 26.1, 0], [0.3, 0, 25.8]], "electronic_permittivity_tensor": [[4.34, 0, 0.01], [0, 4.32, 0], [0.01, 0, 4.31]], "born_charges_e": [{"site": "Sr", "mean": 2.5, "tensor": [[2.55, 0.13, 0.07], [0.14, 2.48, 0.03], [-0.05, 0.08, 2.47]]}, {"site": "In", "mean": 4.08, "tensor": [[4.06, 0.25, -0.38], [-0.22, 4.09, 0.02], [0.33, 0.08, 4.08]]}, {"site": "Nb", "mean": 6.68, "tensor": [[6.7, 0.24, 0.33], [-0.1, 6.66, -0.09], [-0.2, -0.09, 6.69]]}, {"site": "O1", "mean": -2.62, "tensor": [[-3.23, 1.11, -0.19], [1.16, -2.78, 0.16], [-0.2, 0.09, -1.85]]}, {"site": "O2", "mean": -2.63, "tensor": [[-2.74, -1.14, -0.2], [-1.15, -3.29, -0.29], [-0.2, -0.24, -1.86]]}, {"site": "O3", "mean": -2.63, "tensor": [[-1.96, 0.01, 0.34], [0.08, -1.78, 0.1], [0.39, 0.12, -4.15]]}], "infrared_active_frequencies_cm-1": [92, 97, 105, 115, 124, 136, 138, 144, 151, 196, 203, 210, 211, 216, 221, 249, 256, 262, 273, 293, 309, 317, 319, 328, 372, 385, 446, 547, 555, 563, 566, 570, 573], "permittivity_that_each_adds": [0.03, 0.31, 0.6, 0.76, 0.03, 1.87, 0.0, 1.68, 0.93, 2.01, 1.77, 2.62, 0.04, 0.77, 0.85, 0.16, 0.33, 0.11, 0.14, 0.54, 0.68, 0.68, 0.94, 1.01, 0.02, 0.01, 0.02, 0.01, 0.51, 0.06, 0.54, 0.0, 0.47], "other_optical_frequencies_cm-1": [97, 110, 114, 132, 133, 140, 146, 162, 171, 229, 253, 276, 335, 361, 400, 411, 417, 444, 524, 525, 531, 707, 773, 792], "highest_polar_longitudinal_frequency_cm-1": 731}, "measured": ["Measured on Sr2InNbO6 (phase not stated): static permittivity 26 (ceramic, microwave frequency)."], "ground_state": {"method": "r²SCAN", "program": "dft", "energy_above_hull_meV_per_atom": 0, "magnetic_order": "none"}, "notes_on_the_results": {"notes": ["Of the 20.5 that the ions add to the mean permittivity, 2.62 comes from the vibration at 210 cm⁻¹ (kinetic energy 54% O and 42% In), 2.01 from that at 196 cm⁻¹ (49% O, 32% In and 15% Nb) and 1.87 from that at 136 cm⁻¹ (54% Sr, 19% In and 17% O). The lowest vibration that adds 0.1 or more is at 97 cm⁻¹ (84% Sr), and adds 0.31. The polar vibrations' mean frequency, weighted by what each adds and taken over inverse squares, is 182 cm⁻¹.", "The lowest optical vibration's kinetic energy is 66% Sr, 12% O, 11% Nb and 11% In, and the highest one's 100% O.", "The structure's symmetry forbids piezoelectricity.", "The remaining notes are on the crystal's structure and ground state.", "Learned potentials relaxed some other structures of this formula and put them higher, and DFT didn't calculate them, so one may still be lower."]}, "run_times": {"this_property": ["r²SCAN DFPT Γ-point phonons, permittivity and Born charges with their ground state (20 atoms, 36 k-points, further k-points of its own for the field's response): 1.8 min on 16 vCPUs (Intel Xeon)."]}}